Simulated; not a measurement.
{"formula": "Mo2Si", "space_group": "I4/mcm", "property": "surface energy and work function", "of": {"face": "(1 1 0)", "terminations": ["half a plane of Mo, with 2 Si at 0.77 Å beneath it as cut", "half a plane of Mo, with 2 Mo at 1.32 Å beneath it as cut"]}, "method": {"name": "r²SCAN on a slab", "program": "dft", "known_error": "In our r²SCAN tests, work functions were 0.2 eV too low on average and up to 0.7 (37 faces of 16 crystals), and five elements' mean surface energies within 21% of measurement; compounds' are untested."}, "notes": ["The surface stress is rough: in our test on one face of a metal, it went from 0.8 to 1.9 N/m with the mesh and the thickness.", "The cut leaves half of one plane on each side, and a face that ends in a whole plane can have very different values.", "The cut breaks 36.3 Mo–Mo (2.65 to 3.16 Å) and 29.1 Mo–Si (2.55 Å) bonds per nm², for the two new faces together.", "The slab's two sides differ, so its energy and stress are their means, and any pair of numbers is in the order of the terminations.", "The slab is bare and stoichiometric. A learned potential (PET-OMat) chose its cut and starting positions, from which r²SCAN relaxed it, with its middle held. A reconstruction may have been missed, and no other thickness was tried."], "structure": {"cell": {"a": 5.93, "c": 4.922}, "sites": [["Mo", "8h", 0.1578, 0.6578, 0], ["Si", "4a", 0, 0, 0.25]], "relaxed_in": "r²SCAN", "starting_structure": "a calculated one from the Alexandria database", "slab": {"atoms": 48, "thickness_A": 16.8, "surface_cell": {"a": 4.92, "b": 8.39, "gamma": 90.0}}}, "values": {"mean_surface_energy_J_per_m2": 2.9, "work_function_eV": [4.47, 4.37], "mean_tensile_surface_stress_averaged_over_directions_N_per_m": 2.9, "outer_atoms_move_out_from_slab_middle_A": [{"Mo": -0.58}, {"Mo": -0.34}]}, "ground_state": {"method": "r²SCAN", "program": "dft", "energy_above_hull_meV_per_atom": 61, "magnetic_order": "none"}, "notes_on_the_results": {"notes": ["Another cut of this face gives 2.83 J/m², as the mean of its two sides."]}, "run_times": {"this_property": ["The learned potential PET-OMat, first guess at the structure, which DFT may not use (6 atoms): 9 s on 4 vCPUs (AMD EPYC).", "The learned potential PET-OMat, screening and relaxations of candidate slabs, 4 runs (at most 112 atoms): from 32 s (1 face) to 2.2 min (13 faces) on 16 vCPUs (AMD EPYC), summing to 3.9 min.", "r²SCAN relaxation in a fixed cell (24 atoms, 64 k-points, cell with vacuum, 6 steps): 4 s on one H100 GPU.", "r²SCAN relaxation in a fixed cell, 3 runs (cell with vacuum): from 16 s (30 atoms, 56 k-points, 5 steps) to 59 s (48 atoms, 40 k-points, 7 steps) on 16 vCPUs, summing to 1.8 min.", "r²SCAN single point, 4 runs: from 21 s (6 atoms, 2,304 k-points) to 4.4 min (24 atoms, 144 k-points, cell with vacuum) on 4 vCPUs, summing to 5.6 min.", "r²SCAN single point, 4 runs: from 20 s (24 atoms, 144 k-points, cell with vacuum) to 53 s (48 atoms, 77 k-points, cell with vacuum) on 16 vCPUs, summing to 2.4 min.", "Together these used 2.5 vCPU-hours and 4 s of an H100.", "These runs were for 4 cuts of its faces together."]}}